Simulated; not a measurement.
{"formula": "RbTl2CdCl5", "space_group": "Immm", "property": "spin–orbit splittings at the band edges", "method": {"name": "r²SCAN with spin–orbit coupling", "program": "dft", "known_error": "In our tests on 11 semiconductors with no atom heavier than tellurium, r²SCAN's split-off energies were typically 5% under the measured ones (in Carrier and Wei, arXiv:cond-mat/0403409), while its gaps are usually too narrow, and its spin splittings have had only one test against measurement (Sakano et al., arXiv:1205.3005)."}, "notes": ["The bands, and so the gap, were made self-consistent with spin–orbit coupling, with no atom moved.", "The crystal has an inversion, which with time reversal keeps every level twofold, so no band's spins are split.", "Coordinates of k are in the reciprocal axes of the conventional cell.", "The remaining notes are on the crystal's structure and ground state.", "Without spin–orbit coupling, the gap in r²SCAN+rVV10 of a halide of Tl or Pb is typically about 10% too narrow.", "With spin–orbit coupling a gap in r²SCAN+rVV10 is usually too narrow, so it needn't be nearer the real one than the gap without."], "values": {"r²SCAN_gap_without_the_coupling_eV": 3.53, "r²SCAN_gap_with_the_coupling_eV": 3.4, "valence_top_at": "near k = (0, 0.3, 0.99)", "conduction_bottom_at": "zone-boundary point k = (0, 0, 1)", "valence_spin_splitting_meV": 0, "valence_spin_splitting_coefficient_α_eV_Å": 0, "conduction_spin_splitting_meV": 0, "conduction_spin_splitting_coefficient_α_eV_Å": 0}, "structure": {"cell": {"a": 5.047, "b": 7.292, "c": 15.129}, "sites": [["Rb", "2a", 0, 0, 0], ["Tl", "4j", 0.5, 0, 0.2928], ["Cd", "2c", 0.5, 0.5, 0], ["Cl", "2d", 0.5, 0, 0.5], ["Cl", "8l", 0, 0.2506, 0.3752]], "relaxed_in": "r²SCAN+rVV10", "starting_structure": "a calculated one from the Alexandria database"}, "ground_state": {"method": "r²SCAN+rVV10", "program": "dft", "energy_above_hull_meV_per_atom": 47, "magnetic_order": "none"}, "notes_on_the_results": {"notes": ["Without the coupling, neither edge is a threefold level that lies clear of the other bands, so no split-off energy is given."]}, "run_times": {"this_property": ["r²SCAN single point, 2 runs (9 atoms): 6 s (48 k-points) and 6 s (135 k-points) on 4 vCPUs.", "r²SCAN single point with band energies, 2 runs (9 atoms, 48 k-points): 9 s (bands at 11 k-points) and 12 s (bands at 44 k-points) on 4 vCPUs (Intel Xeon).", "r²SCAN+SOC single point with band energies (9 atoms, 48 k-points, with a search for the band edges over many further k-points): 7 s on 16 vCPUs (AMD EPYC).", "Together these used 4.1 vCPU-minutes."]}}